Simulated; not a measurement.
{"formula": "Ga2O3", "space_group": "C2/m", "property": "point defect", "of": {"defect": "interstitial Co"}, "method": {"name": "DD-RSH-CAM supercell at one k-point, with the atoms relaxed from where r²SCAN left them after a search in PBEsol, and corrected for its size, with r²SCAN's changes of energy in a larger supercell of 160 atoms", "program": "VASP 6.6.1, with our DFT code for the band gap and the permittivities, and pydefect 0.10.1 for the correction", "known_error": "Only four levels of V to Ni in semiconductors were checked, which were 0.5 eV from measured ones on average and up to 1.2; those tests had no larger supercell and no relaxation in the hybrid. This method failed a later check on impurities of many sorts, though it would have passed without the cases in Ge. It missed 6 of 24 measured levels, and we allowed at most a fifth. With each missed one put at a band edge, it was off by 19% of the gap on average, and a guess of mid-gap by 28%. That leaves out 82 more, which it hadn't settled or hadn't been run for. Of the 17 in hosts other than Ge it missed 3, and was off by 14%, against that guess's 25%."}, "notes": ["Charges from +4 to −1 were calculated, in a supercell of 80 atoms whose images lie 9.5 Å apart. There, at one mean-value k-point, away from Γ, VASP relaxed 54 defect structures with PBEsol, and then, with r²SCAN, the best at each charge that the defect held. A relaxation stops, often at its first step in the second functional, once it is predicted to gain under 4 meV more in the first or 8 meV in the second, and that gain is counted. One that runs out of steps may have up to 50 meV left. The size correction (after Kumagai and Oba) uses a static permittivity of 10.0 to 12.4 by axis.", "Where Co has a partly filled d or f shell, its levels are less sure, since its starting structures and spins come from semilocal functionals, and a hybrid too can misplace such a shell.", "Only its likeliest places were calculated, so a lower one may have been missed. Only the nearest neighbours are listed, so longer bonds may be left out.", "In our tests on nine oxides of Zn, Cd or main-group metals, DD-RSH-CAM's gap was always wider than the measured one, by 0.7 eV on average. So this gap may be too wide, and levels may lie nearer one edge or both than is given.", "The remaining notes are on the crystal's structure and ground state.", "The gap in r²SCAN is typically 20 to 30% too narrow, by our tests."], "caution": "Some of these results are doubtful; see the notes after them.", "structure": {"cell": {"a": 12.255, "b": 3.039, "c": 5.808, "beta": 103.81}, "sites": [["Ga", "4i", 0.0905, 0, 0.2948], ["Ga", "4i", 0.3413, 0, 0.1855], ["O", "4i", 0.1642, 0, 0.6092], ["O", "4i", 0.1733, 0, 0.0635], ["O", "4i", 0.4963, 0, 0.7562]], "relaxed_in": "r²SCAN", "starting_structure": "a measured one from the Crystallography Open Database"}, "values": {"host_band_gap_eV": 5.73, "stable_charges": [3, 2, 1, 0], "further_charges_may_be_stable": true, "transition_levels": [{"charges": "+3/+2", "above_valence_band_eV": 2.2, "below_conduction_band_eV": 3.53}, {"charges": "+2/+1", "above_valence_band_eV": 5.18, "below_conduction_band_eV": 0.55}, {"charges": "+1/0", "above_valence_band_eV": null, "below_conduction_band_eV": null}], "capture_of_a_carrier": {"charge_before": 3, "captures": "electron", "zero_phonon_line_eV": 3.53, "relaxation_energy_eV": 1.21, "mean_phonon_energy_meV": 80, "huang_rhys_factor": 15.1, "classical_barrier_to_nonradiative_capture_eV": 1.11, "emission_peak_if_radiative_eV": 2.32, "emission_width_at_300_K_eV": 0.77}}, "ground_state": {"method": "r²SCAN", "program": "our DFT code", "energy_above_hull_meV_per_atom": 0, "magnetic_order": "none"}, "notes_on_the_results": {"notes": ["VASP then relaxed the perfect cell and six of the defect's structures in DD-RSH-CAM, on the same lattice. The perfect cell's atoms moved by up to 0.05 Å, which gained 0.13 eV, and the defect's structures were given the same moves beforehand. The valence-band top is the perfect cell's highest level, moved by r²SCAN's step from its k-point to the true top. The gap of 5.73 eV is DD-RSH-CAM's by our DFT code on r²SCAN's structure, plus the 0.06 eV by which relaxing widened it at the cell's k-point. DD-RSH-CAM's share of exact exchange falls from 100% at short range to 26% at long range, which is the inverse of the crystal's electronic permittivity, and is half way between at 0.3 Å.", "With r²SCAN, VASP also relaxed the states that are stable or nearly so in a larger supercell, of 160 atoms whose images lie 12.2 Å apart, and corrected them likewise. That changed their energies by +0.22 eV at +4, +0.10 eV at +3, +0.12 eV at +2, −0.01 eV at +1 and −0.03 eV at 0. DD-RSH-CAM wasn't run in that cell, and its energies at those charges are given the same changes. A still larger cell might move a level by up to as much again, either way.", "As the Fermi level rises through the gap, the defect's charge goes from +3 to +2, then +1, then 0. (+3/+2) lies 2.20 eV above the valence-band top and 3.53 eV below the conduction-band bottom. (+2/+1) lies 5.18 eV above the valence-band top and 0.55 eV below the conduction-band bottom. (+1/0) isn't settled: at a charge of 0, a further electron may well be held like the one before it, but this method can't show by how much. It isn't known whether the defect can turn negative.", "Counting from the valence-band top, the study from r²SCAN's energies, in HSE06's gap of 4.2 eV, has (+4/+3) at 0.81 eV; (+3/+2) at 1.60 eV; (+2/+1) at 2.66 eV; (+1/0) at 4.03 eV. That puts (+4/+3) 3.37 eV, (+3/+2) 2.58 eV, (+2/+1) 1.52 eV and (+1/0) 0.15 eV below HSE06's conduction-band bottom.", "At a charge of +3, with four unpaired electrons and 84% of the atoms' spin on one Co, it has 5 O at 1.82 to 2.17 Å, and one Ga atom has moved 1.6 Å away from it. At a charge of +2, with three unpaired electrons and 94% of the atoms' spin on one Co, it has 5 O at 1.91 to 2.23 Å, and one Ga atom has moved 1.6 Å away from it. At a charge of +1, with two unpaired electrons and 90% of the atoms' spin on one Co, it has 3 O at 1.84 to 1.98 Å.", "The defect's own relaxation in DD-RSH-CAM gained 0.30 eV at +4, 0.17 eV at +3, 0.25 eV at +2, 0.06 eV at +1, 0.32 eV at 0 and 0.19 eV at −1.", "At a charge of +3 the defect can capture an electron from the conduction-band bottom, which frees 3.53 eV. The atoms then move, by 2.1 amu^½ Å in mass-weighted distance, and give 1.21 eV to phonons, so the emission peaks at 2.32 eV. Of that relaxation, 0.39 eV is the correction for the cell's size, mostly for the ions' polarisation beyond it. The motion and its forces are only those within the cell. By the forces that set off that motion, the phonons' mean energy is 80 meV, and so the Huang–Rhys factor is 15. That makes the band 0.73 eV wide at half its height in the cold, and 0.77 eV at 300 K. The two states' parabolas cross 1.1 eV up, which is the classical barrier to capture without light. Any error in DD-RSH-CAM's gap passes into these energies. Stiff modes rule the phonons' mean energy, so the Huang–Rhys factor is a lower bound. This isn't the light of a transition within Co's own d or f shells, which wasn't calculated. This hybrid's light wasn't checked against measurement.", "These further numbers aren't settled. By DD-RSH-CAM's own states, at +4, +3, +2, +1, 0 and −1, (+1/0) lies 0.24 eV inside the conduction band. The energy of so spread an electron depends on the cell. At its one k-point, the perfect crystal's lowest empty level lies 0.94 eV above the conduction-band bottom, and the electron gains up to 0.50 eV by exchange with itself.", "The functionals r²SCAN, HSE06 and DD-RSH-CAM agree that this defect can turn positive (a donor level), but not on its charges: in r²SCAN and HSE06 it is stable at a charge of +4, +3, +2, +1 and 0; in DD-RSH-CAM at +3, +2, +1 and 0. A level counts here however deep it is, and needn't dope the crystal. Further charges may be stable in each. Of the levels that can be compared, (+2/+1) differs most: r²SCAN, HSE06 and DD-RSH-CAM put it 64%, 70% and 90% of the way up their gaps, and differ by 26% of the gap. Levels that aren't settled in HSE06 or DD-RSH-CAM are left out of this comparison, and the functionals may differ more on those. These results aren't independent: each hybrid starts from r²SCAN's structures and spins and tries no other charge, and r²SCAN takes HSE06's band edges.", "Across a series of dopants between the atoms in this crystal, r²SCAN, HSE06 and DD-RSH-CAM mostly agree on the trend of the levels that all three give as values. Among 9 dopants, 30 pairs of those levels have the same charges and lie at least 5% of the gap apart in some functional, and all three put 28 of these pairs in the same order. That leaves out any level that one of them doesn't settle, on which they may agree less. On whether a dopant can turn positive, negative, both or neither anywhere in the gap, they agree for 9 of the 9 whose stable charges all three give."]}, "run_times": {"this_property": ["Our DFT code, r²SCAN DFPT permittivity and Born charges with their ground state (10 atoms, 96 k-points, further k-points of its own for the field's response): 20 s on 4 vCPUs (AMD EPYC 9R45).", "Our DFT code, RPA@r²SCAN dielectric matrix at one q-point with its ground state (10 atoms, 6 k-points, 943 empty bands, 150 eV screening cutoff): 6 s on 16 vCPUs (AMD EPYC).", "Our DFT code, DD-RSH-CAM single point (10 atoms, 72 k-points): 25 s on 16 vCPUs (AMD EPYC).", "Our DFT code, DD-RSH-CAM's screened stand-in single point with band energies (10 atoms, 72 k-points, bands at 5 k-points): 52 s on 16 vCPUs (AMD EPYC).", "Our DFT code, r²SCAN single point (10 atoms, 96 k-points): 14 s on 4 vCPUs (Intel Xeon).", "Our DFT code, HSE06 single point with band energies (10 atoms, 72 k-points, bands at 5 k-points): 32 s on 16 vCPUs (Intel Xeon).", "Our DFT code, r²SCAN single point with band energies (10 atoms, 200 k-points, bands at 4 k-points): 5 s on 4 vCPUs (Intel Xeon).", "Our DFT code, r²SCAN DFPT Γ-point phonons, permittivity and Born charges with their ground state (10 atoms, 96 k-points, further k-points of its own for the field's response): 20 s on 16 vCPUs (Intel Xeon).", "pydefect, finite-size charge corrections, 68 runs: 2 to 3 s each on 4 vCPUs (AMD EPYC), summing to 2.4 min.", "Its runs, timed or not, include those on the perfect crystal, and the semilocal search for the defect's structures."]}}